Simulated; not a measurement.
{"formula": "Ca2Pt3InGe4", "space_group": "P-4m2", "property": "electric field gradients and quadrupole couplings", "method": {"name": "r²SCAN", "program": "dft", "known_error": "These runs use's own PAW data, which differ from the ground state's."}, "notes": ["The gradients are for atoms at rest. Vzz is the tensor's principal value of largest size. A coupling is the size of eQVzz/h, for the isotope's tabulated quadrupole moment Q (Stone, IAEA, INDC(NDS)-0833, 2021). A site's number counts its element's sites in the structure's order.", "Spin–orbit coupling is left out, which can move the gradients at and beside Pt and In. In our tests it moved some heavy elements' by next to nothing, and Bi's in Bi₂Se₃ by over half."], "caution": "Some of these results are doubtful; see the notes after them.", "values": {"sites": {"Ca": {"Vzz_1e21_V_per_m2": 1.32, "asymmetry": 0.28, "isotope": "43Ca", "quadrupole_coupling_size_MHz": 1.3, "highest_NQR_line_MHz": 0.276}, "Pt1": {"Vzz_1e21_V_per_m2": -6.82, "asymmetry": 0.0, "Vzz_axis": "along c"}, "Pt2": {"Vzz_1e21_V_per_m2": -7.9, "asymmetry": 0.17, "Vzz_axis": "along c (towards a neighbouring Ge)"}, "In": {"Vzz_1e21_V_per_m2": -5.85, "asymmetry": 0.0, "isotope": "115In", "quadrupole_coupling_size_MHz": 109, "highest_NQR_line_MHz": 18.2}, "Ge1": {"Vzz_1e21_V_per_m2": -5.65, "asymmetry": 0.0, "isotope": "73Ge", "quadrupole_coupling_size_MHz": 26.8, "highest_NQR_line_MHz": 4.46}, "Ge2": {"Vzz_1e21_V_per_m2": -4.72, "asymmetry": 0.0, "isotope": "73Ge", "quadrupole_coupling_size_MHz": 22.4, "highest_NQR_line_MHz": 3.73}, "Ge3": {"Vzz_1e21_V_per_m2": -1.59, "asymmetry": 0.57, "isotope": "73Ge", "quadrupole_coupling_size_MHz": 7.53, "highest_NQR_line_MHz": 1.22}}}, "structure": {"cell": {"a": 4.28, "c": 10.721}, "sites": [["Ca", "2g", 0, 0.5, 0.2581], ["Pt", "1a", 0, 0, 0], ["Pt", "2g", 0, 0.5, 0.6205], ["In", "1b", 0.5, 0.5, 0], ["Ge", "1c", 0.5, 0.5, 0.5], ["Ge", "1d", 0, 0, 0.5], ["Ge", "2g", 0, 0.5, 0.8482]], "relaxed_in": "r²SCAN", "starting_structure": "a calculated one from the Alexandria database"}, "ground_state": {"method": "r²SCAN", "program": "dft", "energy_above_hull_meV_per_atom": 64, "magnetic_order": "none"}, "notes_on_the_results": {"notes": ["By Löwdin's projections in the DFT code, Pt1's d orbitals hold 9.08 electrons, and dxy + dx²−y² − (dxz + dyz)/2 − dz² is +0.05, with z along the axis of Vzz; Pt2's d orbitals hold 8.97 electrons, and dxy + dx²−y² − (dxz + dyz)/2 − dz² is −0.05, with z along the axis of Vzz. These counts move charge from anions to cations, so they compare only between sites with like neighbours, and to about 0.03 electron. A positive imbalance makes Vzz more positive, but uneven p orbitals, which aren't counted, often outweigh it.", "The gradient at Pt1 and Pt2 is what is left of large parts that cancel.", "At Ca, In, Ge1, Ge2 and Ge3, a coarser mesh of k-points may change the gradient by up to a quarter, or by 0.04 × 10²¹ V/m² where it is small.", "We haven't compared a gradient at Pt1 and Pt2 with measurement, so the known error doesn't cover it."]}, "run_times": {"this_property": ["r²SCAN single point with electric field gradients (10 atoms, 1,960 k-points): 78 s on 4 vCPUs (Intel Xeon).", "r²SCAN single point with electric field gradients on a coarser k-mesh as a check (10 atoms, 968 k-points): 61 s on 4 vCPUs (Intel Xeon).", "r²SCAN single point (10 atoms, 432 k-points): 39 s on 4 vCPUs (AMD EPYC).", "Together these used 12 vCPU-minutes."]}}